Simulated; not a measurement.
{"formula": "Cs3Nb2AsSe11", "space_group": "Cc", "property": "relaxed structure and ground state", "method": {"name": "LDA", "program": "dft", "in_general": "The crystal is relaxed with density functional theory in a plane-wave PAW code, using LDA, the local density approximation, with spin. DFT starts from a learned potential's guess (PET-MAD or PET-OMat) where that lies near the starting structure, and from the starting structure too where the guess goes far. A few collinear magnetic orders are tried wherever a moment survives, and the relaxation keeps the starting symmetry unless such an order lowers it. All this is at 0 K, for perfectly ordered crystals, without zero-point energy, spin–orbit coupling, a Hubbard U or long-range dispersion forces.", "caveats": ["Its PAW files were made for PBE, and in tests two programs' LDA formation energies typically differed by 0.01 eV per atom, and by 0.02 in oxides."]}, "structure": {"cell": {"a": 14.822, "b": 13.483, "c": 9.899, "beta": 98.1}, "sites": [["Cs", "4a", 0, 0.0712, 0], ["Cs", "4a", 0.0997, 0.4224, 0.7653], ["Cs", "4a", 0.2495, 0.0702, 0.665], ["Nb", "4a", 0.195, 0.2352, 0.2765], ["Nb", "4a", 0.3739, 0.3075, 0.0862], ["As", "4a", 0.4603, 0.1742, 0.819], ["Se", "4a", 0.0281, 0.1632, 0.6659], ["Se", "4a", 0.0797, 0.3155, 0.0919], ["Se", "4a", 0.1094, 0.3373, 0.4402], ["Se", "4a", 0.1267, 0.0868, 0.3318], ["Se", "4a", 0.2004, 0.2178, 0.016], ["Se", "4a", 0.2872, 0.4706, 0.0318], ["Se", "4a", 0.297, 0.4099, 0.2574], ["Se", "4a", 0.3218, 0.2616, 0.4809], ["Se", "4a", 0.3642, 0.1748, 0.2889], ["Se", "4a", 0.379, 0.1189, 0.0078], ["Se", "4a", 0.3923, 0.3336, 0.8295]], "relaxed_in": "LDA", "starting_structure": "a measured one from the Crystallography Open Database", "before_relaxation": {"space_group": "Cc", "cell": {"a": 15.254, "b": 13.748, "c": 10.187, "beta": 98.37}, "sites": [["Cs", "4a", 0, 0.0683, 0], ["Cs", "4a", 0.1088, 0.4239, 0.7581], ["Cs", "4a", 0.2521, 0.0761, 0.6726], ["Nb", "4a", 0.1986, 0.2302, 0.2736], ["Nb", "4a", 0.3805, 0.2973, 0.0875], ["As", "4a", 0.4662, 0.1649, 0.8272], ["Se", "4a", 0.0277, 0.1669, 0.6697], ["Se", "4a", 0.0895, 0.3078, 0.084], ["Se", "4a", 0.1156, 0.336, 0.4323], ["Se", "4a", 0.1316, 0.0873, 0.3293], ["Se", "4a", 0.2045, 0.2109, 0.0186], ["Se", "4a", 0.2949, 0.4583, 0.0279], ["Se", "4a", 0.3017, 0.4036, 0.2461], ["Se", "4a", 0.3247, 0.2558, 0.4738], ["Se", "4a", 0.3655, 0.17, 0.2918], ["Se", "4a", 0.3957, 0.1104, 0.0126], ["Se", "4a", 0.3973, 0.3198, 0.8341]]}}, "values": {"volume_Å3_per_atom": 28.8, "density_g_per_cm3": 5.18, "formation_energy_eV_per_atom": -0.762, "band_gap_eV": 1.05, "least_direct_gap_eV": 1.19, "magnetic_order": "none"}, "measured": ["Measured at an unlisted temperature: a = 15.254 Å, b = 13.748 Å, c = 10.187 Å and β = 98.37° (Do and Kanatzidis, Journal of Alloys and Compounds 381, 41, 2004; COD 1536475). The relaxed volume is 7.3% smaller. In the measured cell, the relaxed fractional coordinates put every atom within 0.21 Å of its measured place. One Se atom's nearest Se in the measured crystal lies at 2.37 Å, and in the relaxed one those two lie 2.42 Å apart. Either the calculation or the measurement may be at fault, since published coordinates are often much less sure than the cell."], "notes_on_the_results": {"notes": ["Relaxed Cs₃Nb₂AsSe₁₁: space group Cc, 34 atoms in the primitive cell, 28.80 Å³ per atom, 5.18 g/cm³", "Neighbours: Cs1 has 11 Se at 3.42 to 4.04 Å [1 more Se at 4.36 Å]. Cs2 has 12 Se at 3.44 to 4.46 Å and 1 As at 4.05 Å [1 more As at 4.79 Å]. Cs3 has 9 Se at 3.37 to 4.18 Å and 1 As at 3.56 Å [1 more Se at 4.33 Å]. Nb1 has 7 Se at 2.34 to 2.82 Å [distorted NbSe₇ pentagonal bipyramid]. Nb2 has 7 Se at 2.34 to 2.84 Å. As has 3 Se (1 at 2.37, 1 at 2.38 and 1 at 2.48 Å) and 2 Cs at 3.56 and 4.05 Å. Se1 and Se4 have 1 Nb at 2.34 Å and 4 Cs at 3.37 to 3.74 Å. Se2 has 1 Se at 2.42 Å, 1 Nb at 2.56 Å (Se–Se–Nb 63°) and 3 Cs (1 at 3.57, 1 at 3.59 and 1 at 3.92 Å). Se3 has 1 As at 2.37 Å, 1 Nb at 2.59 Å (As–Se–Nb 99°) and 2 Cs at 3.44 and 3.67 Å. Se5 has 1 Se at 2.42 Å, 2 Nb at 2.60 and 2.84 Å and 4 Cs at 3.55 to 4.18 Å. Se6 has 1 Se at 2.36 Å, 1 Nb at 2.57 Å (Se–Se–Nb 63°) and 3 Cs (1 at 3.49, 1 at 3.61 and 1 at 4.12 Å). Se7 has 1 Se at 2.36 Å, 2 Nb at 2.57 and 2.82 Å and 2 Cs at 3.58 and 3.70 Å. Se8 has 1 Se at 2.39 Å, 1 Nb at 2.59 Å (Se–Se–Nb 63°) and 2 Cs at 3.42 and 3.46 Å. Se9 has 2 Se at 2.39 and 2.92 Å, 2 Nb at 2.62 and 2.71 Å and 2 Cs at 3.77 and 3.84 Å. Se10 has 1 As at 2.48 Å, 1 Nb at 2.66 Å, 2 Se at 2.92 and 2.98 Å and 3 Cs (1 at 3.67, 1 at 3.71 and 1 at 3.89 Å). Se11 has 1 As at 2.38 Å, 1 Nb at 2.62 Å (As–Se–Nb 91°) and 4 Cs at 3.86 to 4.46 Å. The shortest Nb–Nb distance is 3.60 Å.", "Formation energy: −0.762 eV per atom, from bcc Cs (space group Im-3m), bcc Nb (space group Im-3m), grey As (space group R-3m) and trigonal Se (space group P3_121).", "Magnetism: no moments survive from a start with parallel spins.", "Band gap (LDA): 1.05 eV, indirect, from Γ to a point near k = (0.92, 0.07, −0.51). The least direct gap is 1.19 eV, at Γ. Here k is in the reciprocal axes of the conventional cell."]}, "run_times": {"this_calculation": ["The learned potential PET-MAD, first guess at the structure, which DFT may not use (34 atoms): 17 s on 4 vCPUs (AMD EPYC).", "LDA single point, 2 runs (34 atoms): 33 s (48 k-points) and 39 s (12 k-points, spin-polarised) on 16 vCPUs.", "LDA relaxation (34 atoms, 12 k-points, 10 steps): 54 s on 16 vCPUs (Intel Xeon).", "LDA single point with band energies, 3 runs (34 atoms, 12 k-points): from 34 s (bands at 20 k-points) to 66 s (bands at 47 k-points) on 16 vCPUs, summing to 2.4 min.", "Together these used 72 vCPU-minutes."]}}